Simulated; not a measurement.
{"formula": "ZnS", "space_group": "P6_3mc", "property": "the electronic and static permittivities, Born charges and optical vibrations at Γ", "method": {"name": "the dielectric response, starting from the crystal as relaxed in PBEsol", "program": "our DFT code", "run_in": "PBEsol", "as_run": ["Our DFT code calculated the response to a field and the vibrations at Γ by perturbation theory in PBEsol, for the relaxed crystal. The k-mesh may be coarse for the vibrations. It wasn't refined further, since a small error in their forces would change the static permittivity by under 4%."], "by_quantity": ["birefringence: PBEsol, of the electrons alone, at long wavelengths; in size", "refractive index: PBEsol, of the electrons alone, at long wavelengths"], "in_general": "Perturbation theory gives the electronic permittivity and, except in most magnets, the Born charges. Where it can't take the ground state's functional, another stands in. Harmonic vibrations give the ions' part. Against measurements, r²SCAN's electronic permittivity was typically 5% off (HSE06's 2%), at worst 31% high or 66% low, and the top frequency 3%. Across 120 crystals, r²SCAN's static permittivity was typically 4% off below 20, and 21% above. Our DFT code gives the electrons' response and force constants. A repeat uses VASP. Our own scripts take slopes where runs give only forces or Berry phases, impose symmetry and sum rules, find the modes, and apply Gonze and Lee's formulas."}, "caution": "Some of these results are doubtful; see the notes after them.", "values": {"electronic_permittivity": 6.02, "static_permittivity": 8.8, "refractive_index": 2.453, "birefringence": 0.026, "lowest_optical_vibration_at_Γ_in_cm⁻¹": 69, "highest_vibration_at_Γ_without_the_longitudinal_shift_in_cm⁻¹": 337, "highest_vibration_at_Γ_with_the_longitudinal_shift_in_cm⁻¹": 340}, "structure": {"cell": {"a": 3.782, "c": 6.206}, "sites": [["Zn", "2b", "1/3", "2/3", 0], ["S", "2b", "1/3", "2/3", 0.3743]], "relaxed_in": "PBEsol", "starting_structure": "a measured one from the Crystallography Open Database"}, "notes_on_the_results": {"notes": ["Our DFT code calculated the response to a field and the vibrations at Γ by perturbation theory in PBEsol, for the relaxed crystal. The k-mesh may be coarse for the vibrations. It wasn't refined further, since a small error in their forces would change the static permittivity by under 4%.", "Electronic permittivity ε∞, with the ions held: 5.98 in the plane of a and b and 6.10 along c, with a mean of 6.02. Well below the gap and above the vibrations, the mean gives a refractive index of 2.453, and the birefringence is 0.026, with the higher index for a field along c.", "Born charges in e, as means over directions: Zn +1.92, S −1.92. For a shift and a field along c they are +1.99 and −1.99.", "Static permittivity, with the ions free and the cell held: 8.64 in the plane of a and b and 9.18 along c, with a mean of 8.82. Of the 2.80 that the ions add to the mean, 1.78 comes from the vibration at 282 cm⁻¹ (kinetic energy 67% S and 33% Zn) and 1.03 from that at 277 cm⁻¹ (67% S and 33% Zn). The polar vibrations' mean frequency, weighted by what each adds and taken over inverse squares, is 280 cm⁻¹.", "Optical vibrations at Γ, without the longitudinal shift, in cm⁻¹: 69 (×2), 194, 277*, 282* (×2), 287 (×2), 337. Those marked * are infrared-active. The lowest one's kinetic energy is 74% Zn and 26% S, and the highest one's 97% S. With the field that a long polar wave brings, the highest frequency in any direction is 340 cm⁻¹, and that vibration's kinetic energy is 67% S and 33% Zn."]}, "run_times": {"this_calculation": ["Our DFT code, PBEsol DFPT Γ-point phonons, permittivity and Born charges with their ground state (4 atoms, 245 k-points, 384-point k-mesh for the field's response in a reduced basis): 93 s on 4 vCPUs (Intel Xeon)."]}}